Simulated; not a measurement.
{"formula": "Al2Se3", "space_group": "Cc", "property": "relaxed structure and formation energy", "method": {"name": "r²SCAN", "program": "dft", "known_error": "On compounds other than oxides and halides in our tests, it missed measured formation enthalpies by 0.06 eV per atom and volumes by 1.6% on average. Its competing phases and elements may have used any of our builds. Put on one zero, their energies agreed within 0.13 meV per atom in nine of ten, but about one magnetic run in fifty ended in another state."}, "notes": ["A learned potential took the relaxation's first steps, and DFT finished it. No distortion of lower symmetry was looked for, except any that an order of spins or orbitals brings, so the crystal may be unstable against one.", "The hull is built from a list of measured and predicted phases of these elements, in the same method. Most of those were relaxed by a learned potential and then loosely by DFT, which in a few left the potential's cell as it was.", "A label such as Al1 counts that element's sites, in the structure's order.", "The formation energy is relative to fcc Al and trigonal Se.", "The gap in r²SCAN is typically 20 to 30% too narrow, by our tests."], "values": {"formation_energy_eV_per_atom": -1.006, "energy_above_hull_meV_per_atom": 0, "cohesive_energy_eV_per_atom": 3.96, "band_gap_eV": 2.52, "gap_is_direct": false, "least_direct_gap_eV": 2.54, "density_g_per_cm3": 3.81, "volume_Å3_per_atom": 25.37, "magnetic_order": "none", "dimensions_of_bonding": 3, "is_polar": true, "nearest_neighbours_Å": {"Al–Se": 2.31}, "neighbours": {"Al1": "4 Se (1 at 2.32, 1 at 2.43 and 2 at 2.45 Å) [AlSe₄ tetrahedron, angles 102 to 116°]", "Al2": "4 Se (1 at 2.31, 1 at 2.43 and 2 at 2.44 Å) [AlSe₄ tetrahedron, angles 105 to 114°]", "Se1": "3 Al (1 at 2.43, 1 at 2.44 and 1 at 2.45 Å)", "Se2": "2 Al at 2.31 and 2.32 Å (107° apart)", "Se3": "3 Al (1 at 2.43, 1 at 2.44 and 1 at 2.45 Å)"}, "shortest_distances_of_other_pairs_Å": {"Al–Al": 3.72}, "lowest_mixture_of_other_formulas": [{"formula": "Al7Se10", "space_group": "R32", "share_of_atoms": 0.971, "formation_energy_eV_per_atom": -0.99, "structure_is_by_analogy": true}, {"formula": "Se", "share_of_atoms": 0.029}], "energy_above_that_mixture_meV_per_atom": -44}, "measured": ["Measured at an unlisted temperature: a = 11.680 Å, b = 6.730 Å, c = 7.320 Å and β = 121.10° (Steigmann and Goodyear, Acta Crystallographica 20, 617, 1966; COD 2310488). The relaxed volume is 3.0% larger. In the measured cell, the relaxed fractional coordinates put every atom within 0.15 Å of its measured place.", "The measured enthalpy of formation is −1.18 eV per atom, at 298 K, taken here to be of the form with space group Cc (quoted by Stevanović et al., Physical Review B, 2012).", "The measured band gap is 3.1 eV, at about 300 K, taken here to be of the form with space group Cc (quoted by Woods-Robinson et al., arXiv:1910.08153, 2019).", "A measured enthalpy of formation is usually for about 298 K, and from the elements in their standard states. It includes zero-point motion and the heat that the compound and its elements take up from 0 K, which a calculated formation energy leaves out.", "A measured gap includes the effects of vibrations and of spin–orbit coupling, which usually narrow it, and an optical one is lower again by the exciton's binding. Where the gap is indirect, a value that isn't said to be direct or indirect may be the lowest direct gap.", "Measured: band gap 3.1 eV.", "Measured: band gap 3.1 eV (α, monoclinic).", "Measured on Al2Se3 (phase not stated): cohesive energy 3.93 eV per atom (heats of formation).", "Measured: density 3.91 g/cm³ (monoclinic).", "Measured: formation enthalpy -1.18 eV/atom (298 K, thermochemical tables).", "Measured: formation enthalpy -569 kJ/mol (298 K, thermochemical tables).", "Measured: formation enthalpy -566.9 kJ/mol (monoclinic, 298.15 K).", "Measured: volume 24.63 Å³/atom (diffraction)."], "structure": {"cell": {"a": 11.824, "b": 6.78, "c": 7.392, "beta": 121.09}, "sites": [["Al", "4a", 0, 0.0657, 0], ["Al", "4a", 0.1589, 0.4035, 0.4879], ["Se", "4a", 0.0292, 0.4139, 0.1035], ["Se", "4a", 0.2021, 0.0889, 0.6288], ["Se", "4a", 0.3628, 0.4112, 0.1152]], "relaxed_in": "r²SCAN", "before_relaxation": {"source": "a measured one from the Crystallography Open Database", "space_group": "Cc", "cell": {"a": 11.68, "b": 6.73, "c": 7.32, "beta": 121.1}, "sites": [["Al", "4a", 0, 0.0833, 0], ["Al", "4a", 0.1667, 0.4167, 0.5], ["Se", "4a", 0.0416, 0.4167, 0.125], ["Se", "4a", 0.2083, 0.0833, 0.625], ["Se", "4a", 0.375, 0.4167, 0.125]]}}, "notes_on_the_results": {"notes": ["Through its 4 Se, each Al shares corners with 7 Al (Al–Se–Al 103 to 113°).", "Another structure of this formula, one built by analogy with a form of GaCrSe₃, in space group Pnma, is level with the crystal, and its volume is about 4% smaller.", "The relaxed crystal is itself among the listed phases, one from the Materials Project, and the Materials Project or the COD lists a sample in its space group.", "No moments survive from a start with parallel spins.", "The band gap is indirect, from a point near k = (0, 0.28, 0) to Γ. At their nearest, the two edges' k-points lie 0.26 Å⁻¹ apart. The least direct gap lies at Γ. Here k is in the reciprocal axes of the conventional cell."]}, "run_times": {"relaxation_and_ground_state": ["r²SCAN single point, 2 runs (10 atoms): 21 s (36 k-points, spin-polarised) and 22 s (144 k-points) on 4 vCPUs.", "r²SCAN relaxation (10 atoms, 36 k-points, 5 steps): 15 s on 4 vCPUs (AMD EPYC).", "r²SCAN single point with band energies, 2 runs (10 atoms, 36 k-points): 10 s (bands at 14 k-points) and 20 s (bands at 69 k-points) on 4 vCPUs (AMD EPYC).", "Together these used 5.9 vCPU-minutes."]}}